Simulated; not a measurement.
{"material": "amorphous Si₆₄Mg₁₄Zn₁₄Al₈ oxide", "family": "silicate glasses and oxynitrides", "design": {"base": "Si", "second": "Al", "second_percent": 8, "third": "Zn", "third_percent": 14, "fourth": "Mg", "fourth_percent": 14, "nitrogen": 0}, "nominal_atomic_percent": {"Al": 2.99, "Mg": 5.22, "O": 62.69, "Si": 23.88, "Zn": 5.22}, "method": "One cell of this glass, which learned potentials quenched from the melt and DFT then relaxed. One cell's values scatter about the glass's. Springs kept the hot anions from pairing. So fast a quench leaves more disorder than a real glass has, and the composition may really crystallise or unmix. VASP then calculated the cells in r²SCAN+rVV10 at one k-point, without spin. A cell counts as relaxed if no force is over 0.15 eV/Å. A learned potential proposes how the ions follow a strain or a field, and directions in which it slides are pinned. That can leave one cell's modulus a fifth too high. The moduli are Voigt's averages, an upper bound. Neighbours are counted within 1.32 times the cation's usual distance to its three nearest anions, and their means are over the cations. The mean bond length averages each kind of bond's median. The formation energy is from the elements' crystals and molecules, whose runs had their own cutoff and k-meshes, with no correction. The electrons' responses are plain r²SCAN's. The spectrum is of independent electrons on a finer mesh, with the empty bands raised by HSE06's shift. Tauc's line is fitted where α is 30,000 to 200,000 per cm, and no gap is given where it ends well below the cells' lowest transitions. The index is at 633 nm, from ε∞ in a finite field, with that spectrum's dispersion.", "check_against_measurements": {"summary": "Against measurements on dense films and bulk glasses of oxides and oxynitrides, this method's mean error, and its root-mean-square error in a change, were: density 1% low and 5% (45 cases); Young's modulus 18% low and 21% (29 cases); index 1% high and 3% (34 cases); dielectric constant κ 3% low and 37% (76 cases); Tauc gap 13% low and 23% (31 cases, and 1 with no value). Over amorphous materials of all sorts, they were 1% high and 2% for 50 bond lengths, and 1% high and 13% for 53 coordination numbers. No formation energy or thermal conductivity was compared.", "properties": {"density": {"bar": "met", "least_change_taken_as_resolved": "12%"}, "Young's modulus": {"bar": "missed, with an error in a change of 21% (23% among films), against a bar of 11% and 64% for predicting no change", "least_change_taken_as_resolved": "26%"}, "refractive index": {"bar": "missed, with an error in a change of 4.1% among films, against a bar of 3.5% and 19% for predicting no change", "least_change_taken_as_resolved": "7%"}, "dielectric constant κ": {"bar": "missed, with an error in a change of 37% (45% among films), against a bar of 15% and 90% for predicting no change", "least_change_taken_as_resolved": "45%"}, "Tauc gap": {"bar": "missed, with an error in a change of 23%, against a bar of 9% and 39% for predicting no change", "least_change_taken_as_resolved": "26%"}, "mean bond length": {"bar": "missed, with an error in a change of 2.7% among films, against a bar of 2% and 22% for predicting no change", "least_change_taken_as_resolved": "4%"}, "mean coordination number": {"bar": "missed, with an error in a change of 13% (15% among films), against a bar of 10% and 69% for predicting no change", "least_change_taken_as_resolved": "17%"}}}, "atoms_in_the_cell": {"Al": 2, "Mg": 6, "O": 62, "Si": 24, "Zn": 5}, "density_g_per_cm3": 2.721, "youngs_modulus_gpa": 71.896, "mean_coordination": 4.081, "mean_bond_length_angstrom": 1.749, "formation_energy_ev_per_atom": -2.849, "static_dielectric_constant": 5.638, "refractive_index": 1.548, "tauc_gap_ev": 5.479, "bulk_modulus_gpa": 45.388, "shear_modulus_gpa": 29.084, "electronic_dielectric_constant": 2.364, "hse06_gap_between_levels_at_gamma_ev": 5.349, "failures": [], "structure_from_the_learned_potential": {"cubic_cell_side_angstrom": 11.123, "positions_angstrom": {"Al": [[0.488, 6.06, 5.843], [0.255, 1.258, 0.67]], "Mg": [[0.479, 5.825, 10.339], [4.993, 10.371, 6.911], [7.888, 10.474, 7.542], [3.408, 0.598, 10.205], [8.37, 2.225, 3.134], [5.671, 2.054, 1.771]], "O": [[10.113, 0.614, 10.83], [2.27, 8.657, 7.59], [3.641, 2.666, 9.788], [3.078, 8.551, 0.681], [9.655, 9.25, 7.618], [9.63, 0.712, 3.594], [3.4, 3.54, 5.29], [6.449, 0.529, 6.703], [3.488, 11.034, 8.059], [1.319, 4.152, 9.625], [5.262, 5.135, 4.476], [4.22, 8.168, 3.095], [1.34, 1.998, 4.717], [6.16, 7.532, 4.805], [8.032, 2.629, 6.883], [0.492, 8.954, 0.522], [1.059, 4.382, 5.901], [2.649, 4.004, 0.793], [6.822, 0.998, 3.125], [10.492, 2.612, 8.038], [0.806, 0.074, 1.901], [3.468, 6.373, 7.055], [0.463, 5.369, 1.185], [5.678, 2.602, 8.106], [2.081, 10.003, 9.837], [7.802, 5.486, 5.114], [7.499, 0.308, 0.002], [5.963, 3.37, 10.669], [1.577, 7.31, 9.909], [4.637, 4.891, 8.927], [9.823, 6.546, 9.925], [5.9, 9.379, 10.442], [4.946, 0.52, 0.399], [1.69, 7.25, 5.403], [4.905, 7.463, 8.916], [0.025, 6.086, 7.533], [4.632, 2.981, 3.01], [10.745, 2.521, 1.694], [0.809, 10.721, 7.465], [6.398, 9.9, 1.864], [6.388, 9.321, 7.875], [10.273, 6.19, 4.795], [9.424, 3.715, 3.891], [8.956, 5.839, 2.643], [10.227, 9.306, 2.71], [1.692, 8.791, 2.84], [9.532, 0.487, 6.629], [1.661, 4.263, 3.324], [8.493, 0.866, 8.775], [8.306, 7.84, 0.621], [7.809, 5.259, 10.999], [6.022, 5.958, 6.939], [8.53, 2.751, 10.496], [5.548, 10.063, 4.368], [7.459, 7.405, 9.369], [8.06, 9.818, 3.983], [10.573, 9.851, 5.186], [3.99, 8.69, 5.761], [5.886, 2.801, 5.421], [1.709, 1.703, 10.873], [2.712, 6.342, 2.102], [7.399, 3.182, 1.654]], "Si": [[1.866, 3.494, 4.793], [5.041, 3.402, 9.333], [7.465, 3.713, 0.146], [10.539, 10.314, 6.75], [8.36, 6.76, 10.587], [4.789, 3.561, 4.458], [6.477, 2.137, 6.749], [9.242, 1.818, 7.584], [4.973, 8.546, 4.443], [6.729, 10.552, 3.321], [6.197, 8.401, 9.181], [2.245, 3.223, 10.544], [1.886, 4.97, 1.883], [6.167, 10.56, 0.388], [2.921, 7.929, 2.184], [2.156, 10.138, 8.176], [2.804, 7.699, 6.422], [8.684, 1.129, 10.39], [6.307, 5.991, 5.333], [9.615, 10.283, 3.936], [0.58, 9.612, 1.991], [9.11, 5.284, 4.185], [4.78, 6.162, 7.962], [1.822, 8.604, 10.734]], "Zn": [[0.413, 4.148, 7.828], [10.155, 7.497, 8.265], [9.213, 7.635, 2.193], [0.158, 1.708, 3.384], [10.163, 4.317, 1.998]]}}, "structure_relaxed_by_dft": {"cubic_cell_side_angstrom": 11.02, "positions_angstrom": {"Al": [[0.439, 5.957, 5.77], [0.324, 1.201, 0.673]], "Mg": [[0.451, 5.738, 10.305], [5.064, 10.304, 6.688], [7.913, 10.396, 7.48], [3.451, 0.553, 10.056], [8.118, 2.246, 3.259], [5.528, 2.038, 1.753]], "O": [[10.061, 0.553, 10.754], [2.126, 8.603, 7.395], [3.636, 2.621, 9.627], [2.95, 8.319, 0.552], [9.744, 9.234, 7.613], [9.453, 0.753, 3.506], [3.383, 3.331, 5.365], [6.516, 0.579, 6.564], [3.597, 10.878, 7.92], [1.356, 4.131, 9.585], [5.028, 5.13, 4.467], [4.149, 8.198, 2.968], [1.279, 1.875, 4.728], [6.128, 7.443, 4.599], [8.036, 2.716, 6.84], [0.401, 8.96, 0.447], [1.02, 4.283, 5.859], [2.704, 3.858, 0.818], [6.629, 1.003, 3.151], [10.449, 2.608, 8.1], [0.828, 0.052, 1.946], [3.313, 6.243, 7.063], [0.56, 5.327, 1.223], [5.649, 2.64, 7.953], [2.094, 9.934, 9.669], [7.625, 5.318, 4.978], [7.45, 0.308, 0.083], [5.929, 3.255, 10.563], [1.261, 7.364, 9.631], [4.674, 4.909, 8.918], [9.71, 6.439, 9.875], [5.832, 9.32, 10.345], [4.886, 0.506, 0.445], [1.66, 7.09, 5.252], [4.765, 7.507, 8.773], [0.063, 6.033, 7.465], [4.49, 2.97, 2.987], [10.8, 2.544, 1.62], [0.918, 10.808, 7.329], [6.335, 9.773, 1.913], [6.388, 9.275, 7.767], [10.093, 6.13, 4.773], [9.368, 3.624, 3.867], [8.877, 5.735, 2.574], [10.062, 9.228, 2.682], [1.584, 8.553, 2.734], [9.486, 0.554, 6.591], [1.719, 4.142, 3.353], [8.402, 0.913, 8.738], [8.183, 7.817, 0.595], [7.662, 5.225, 10.937], [5.911, 5.995, 6.839], [8.515, 2.738, 10.531], [5.438, 9.971, 4.425], [7.305, 7.294, 9.269], [7.95, 9.763, 4.06], [10.521, 9.848, 5.117], [3.955, 8.464, 5.692], [5.953, 2.858, 5.286], [1.752, 1.609, 10.73], [2.847, 6.174, 2.113], [7.251, 3.178, 1.727]], "Si": [[1.855, 3.354, 4.818], [5.031, 3.382, 9.221], [7.38, 3.679, 0.213], [10.539, 10.311, 6.685], [8.237, 6.701, 10.479], [4.702, 3.52, 4.438], [6.503, 2.183, 6.638], [9.198, 1.86, 7.574], [4.889, 8.432, 4.351], [6.619, 10.459, 3.367], [6.115, 8.363, 9.064], [2.268, 3.14, 10.447], [1.961, 4.833, 1.912], [6.118, 10.45, 0.437], [2.87, 7.773, 2.096], [2.205, 10.081, 8.005], [2.713, 7.554, 6.327], [8.637, 1.118, 10.358], [6.183, 5.938, 5.234], [9.498, 10.232, 3.906], [0.522, 9.5, 1.963], [8.989, 5.187, 4.128], [4.689, 6.147, 7.896], [1.695, 8.571, 10.543]], "Zn": [[0.451, 4.138, 7.797], [10.431, 7.549, 8.392], [9.048, 7.56, 2.179], [0.072, 1.777, 3.374], [10.089, 4.265, 1.936]]}}, "run_times": ["melt and quench on the learned potential PET-MAD-S 1.6 (with VASP's single points, to correct its pressure), 6 runs (99 to 102 atoms): 2,968 to 6,028 s each on 4 vCPUs (AMD EPYC, Intel Xeon).", "r²SCAN+rVV10 relaxation in VASP, 6 runs (99 to 102 atoms): 503 to 1,456 s each on 16 vCPUs (AMD EPYC, Intel Xeon).", "r²SCAN response to a field in VASP, 4 runs (99 to 102 atoms): 785 to 2,443 s each on 16 vCPUs (AMD EPYC, Intel Xeon).", "r²SCAN response to a field in VASP (again, by damped steps, as the Born charges had missed their sum rule), 2 runs (99 to 102 atoms): 1,070 to 2,670 s each on 16 vCPUs (AMD EPYC, Intel Xeon).", "r²SCAN+rVV10 force constants in VASP, 4 runs (99 to 102 atoms): 1,160 to 1,916 s each on 16 vCPUs (AMD EPYC, Intel Xeon).", "r²SCAN+rVV10 elastic constants in VASP, 6 runs (99 to 102 atoms): 1,415 to 2,642 s each on 16 vCPUs (AMD EPYC, Intel Xeon).", "HSE06 levels in VASP, 4 runs (99 to 102 atoms): 114 to 654 s each on 16 vCPUs (AMD EPYC, Intel Xeon).", "r²SCAN optical spectrum in VASP, 4 runs (99 to 102 atoms): 414 to 1,578 s each on 16 vCPUs (AMD EPYC, Intel Xeon)."]}